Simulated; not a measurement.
{"formula": "In4Sn3O12", "space_group": "P1", "property": "infrared spectrum", "method": {"name": "r²SCAN, from the harmonic vibrations at Γ and the Born charges", "program": "dft", "known_error": "In our tests of r²SCAN on 200 measured infrared and Raman lines of 41 crystals, half of the frequencies were within 1.6% and nine in ten within 7%, soft ones worst, but no intensity was compared with a measurement."}, "notes": ["By symmetry, the optical modes are 111A, seen in both Raman and infrared spectra.", "Only a few kinds of bond are examined in naming a mode's motion, so it may also stretch others.", "The lines are at their harmonic, transverse frequencies. Stability away from Γ wasn't calculated. Intensities are areas, averaged over directions and for a mole of the formula as it's written. A relative one has the largest as 100. Only the main shares of the kinetic energy are given.", "The values leave out spin–orbit coupling.", "The remaining notes are on the crystal's structure and ground state.", "The gap of an oxide of Zn, Cd, In or tetravalent Sn in r²SCAN is often half the real one."], "values": {"infrared_active_lines": 111, "strongest_line_cm-1": 418, "its_intensity_km_per_mol": 1301, "total_intensity_km_per_mol": 13252, "highest_polar_longitudinal_frequency_cm-1": 715, "lines": [{"frequency_cm-1": 72, "symmetry": "A", "relative_intensity": 0, "raman_active": true, "kinetic_energy": "In 46%, Sn 37%, O 18%"}, {"frequency_cm-1": 78, "symmetry": "A", "relative_intensity": 0, "raman_active": true, "kinetic_energy": "In 54%, Sn 29%, O 17%"}, {"frequency_cm-1": 84, "symmetry": "A", "relative_intensity": 0, "raman_active": true, "kinetic_energy": "In 63%, Sn 29%"}, {"frequency_cm-1": 87, "symmetry": "A", "relative_intensity": 0, "raman_active": true, "kinetic_energy": "In 62%, Sn 28%"}, {"frequency_cm-1": 97, "symmetry": "A", "relative_intensity": 3, "raman_active": true, "kinetic_energy": "In 51%, Sn 35%"}, {"frequency_cm-1": 100, "symmetry": "A", "relative_intensity": 2, "raman_active": true, "kinetic_energy": "In 68%, Sn 24%"}, {"frequency_cm-1": 102, "symmetry": "A", "relative_intensity": 0, "raman_active": true, "kinetic_energy": "In 74%, Sn 17%"}, {"frequency_cm-1": 104, "symmetry": "A", "relative_intensity": 2, "raman_active": true, "kinetic_energy": "In 56%, Sn 33%"}, {"frequency_cm-1": 107, "symmetry": "A", "relative_intensity": 10, "raman_active": true, "kinetic_energy": "In 62%, Sn 26%"}, {"frequency_cm-1": 111, "symmetry": "A", "relative_intensity": 2, "raman_active": true, "kinetic_energy": "In 53%, Sn 30%, O 17%"}, {"frequency_cm-1": 115, "symmetry": "A", "relative_intensity": 14, "raman_active": true, "kinetic_energy": "In 50%, Sn 28%, O 22%"}, {"frequency_cm-1": 117, "symmetry": "A", "relative_intensity": 4, "raman_active": true, "kinetic_energy": "In 53%, Sn 28%, O 18%"}, {"frequency_cm-1": 122, "symmetry": "A", "relative_intensity": 14, "raman_active": true, "kinetic_energy": "Sn 41%, In 38%, O 22%"}, {"frequency_cm-1": 126, "symmetry": "A", "relative_intensity": 0, "raman_active": true, "kinetic_energy": "In 74%"}, {"frequency_cm-1": 132, "symmetry": "A", "relative_intensity": 0, "raman_active": true, "kinetic_energy": "In 48%, Sn 37%"}, {"frequency_cm-1": 136, "symmetry": "A", "relative_intensity": 0, "raman_active": true, "kinetic_energy": "In 46%, Sn 29%, O 25%"}, {"frequency_cm-1": 141, "symmetry": "A", "relative_intensity": 0, "raman_active": true, "kinetic_energy": "In 61%, O 25%"}, {"frequency_cm-1": 146, "symmetry": "A", "relative_intensity": 1, "raman_active": true, "kinetic_energy": "In 52%, Sn 40%"}, {"frequency_cm-1": 151, "symmetry": "A", "relative_intensity": 7, "raman_active": true, "kinetic_energy": "In 45%, O 39%, Sn 16%"}, {"frequency_cm-1": 155, "symmetry": "A", "relative_intensity": 2, "raman_active": true, "kinetic_energy": "In 60%, Sn 25%"}, {"frequency_cm-1": 158, "symmetry": "A", "relative_intensity": 5, "raman_active": true, "kinetic_energy": "In 40%, Sn 37%, O 23%"}, {"frequency_cm-1": 161, "symmetry": "A", "relative_intensity": 19, "raman_active": true, "kinetic_energy": "O 44%, Sn 29%, In 27%"}, {"frequency_cm-1": 169, "symmetry": "A", "relative_intensity": 3, "raman_active": true, "kinetic_energy": "In 62%, O 23%"}, {"frequency_cm-1": 172, "symmetry": "A", "relative_intensity": 4, "raman_active": true, "kinetic_energy": "In 50%, Sn 28%, O 22%"}, {"frequency_cm-1": 175, "symmetry": "A", "relative_intensity": 1, "raman_active": true, "kinetic_energy": "In 59%, Sn 24%, O 16%"}, {"frequency_cm-1": 178, "symmetry": "A", "relative_intensity": 3, "raman_active": true, "kinetic_energy": "Sn 41%, In 35%, O 24%"}, {"frequency_cm-1": 180, "symmetry": "A", "relative_intensity": 10, "raman_active": true, "kinetic_energy": "Sn 57%, O 22%, In 21%"}, {"frequency_cm-1": 184, "symmetry": "A", "relative_intensity": 0, "raman_active": true, "kinetic_energy": "In 52%, Sn 31%, O 17%"}, {"frequency_cm-1": 188, "symmetry": "A", "relative_intensity": 8, "raman_active": true, "kinetic_energy": "In 57%, Sn 31%"}, {"frequency_cm-1": 190, "symmetry": "A", "relative_intensity": 14, "raman_active": true, "kinetic_energy": "Sn 51%, In 35%"}, {"frequency_cm-1": 196, "symmetry": "A", "relative_intensity": 13, "raman_active": true, "kinetic_energy": "In 42%, Sn 37%, O 20%"}, {"frequency_cm-1": 203, "symmetry": "A", "relative_intensity": 0, "raman_active": true, "kinetic_energy": "In 45%, Sn 32%, O 24%"}, {"frequency_cm-1": 206, "symmetry": "A", "relative_intensity": 4, "raman_active": true, "kinetic_energy": "Sn 38%, In 34%, O 28%"}, {"frequency_cm-1": 212, "symmetry": "A", "relative_intensity": 13, "raman_active": true, "kinetic_energy": "Sn 43%, O 31%, In 26%"}, {"frequency_cm-1": 216, "symmetry": "A", "relative_intensity": 1, "raman_active": true, "kinetic_energy": "Sn 36%, O 34%, In 31%"}, {"frequency_cm-1": 226, "symmetry": "A", "relative_intensity": 5, "raman_active": true, "kinetic_energy": "In 39%, Sn 38%, O 23%"}, {"frequency_cm-1": 227, "symmetry": "A", "relative_intensity": 0, "raman_active": true, "kinetic_energy": "In 56%, O 25%, Sn 19%"}, {"frequency_cm-1": 230, "symmetry": "A", "relative_intensity": 1, "raman_active": true, "kinetic_energy": "In 60%, Sn 23%, O 17%"}, {"frequency_cm-1": 231, "symmetry": "A", "relative_intensity": 2, "raman_active": true, "kinetic_energy": "In 44%, O 30%, Sn 27%"}, {"frequency_cm-1": 240, "symmetry": "A", "relative_intensity": 5, "raman_active": true, "kinetic_energy": "In 50%, O 34%, Sn 16%"}, {"frequency_cm-1": 255, "symmetry": "A", "relative_intensity": 28, "raman_active": true, "kinetic_energy": "Sn 46%, O 40%"}, {"frequency_cm-1": 265, "symmetry": "A", "relative_intensity": 11, "raman_active": true, "kinetic_energy": "Sn 47%, O 33%, In 20%"}, {"frequency_cm-1": 267, "symmetry": "A", "relative_intensity": 18, "raman_active": true, "kinetic_energy": "O 46%, Sn 35%, In 19%"}, {"frequency_cm-1": 270, "symmetry": "A", "relative_intensity": 20, "raman_active": true, "kinetic_energy": "O 65%, In 20%"}, {"frequency_cm-1": 274, "symmetry": "A", "relative_intensity": 1, "raman_active": true, "kinetic_energy": "O 43%, Sn 32%, In 25%"}, {"frequency_cm-1": 280, "symmetry": "A", "relative_intensity": 2, "raman_active": true, "kinetic_energy": "O 69%, Sn 21%"}, {"frequency_cm-1": 285, "symmetry": "A", "relative_intensity": 2, "raman_active": true, "kinetic_energy": "O 74%, Sn 18%"}, {"frequency_cm-1": 286, "symmetry": "A", "relative_intensity": 0, "raman_active": true, "kinetic_energy": "O 70%, Sn 17%"}, {"frequency_cm-1": 289, "symmetry": "A", "relative_intensity": 1, "raman_active": true, "kinetic_energy": "O 65%, Sn 24%"}, {"frequency_cm-1": 295, "symmetry": "A", "relative_intensity": 3, "raman_active": true, "kinetic_energy": "O 70%, Sn 23%"}, {"frequency_cm-1": 299, "symmetry": "A", "relative_intensity": 2, "raman_active": true, "kinetic_energy": "O 81%"}, {"frequency_cm-1": 312, "symmetry": "A", "relative_intensity": 0, "raman_active": true, "kinetic_energy": "O 83%"}, {"frequency_cm-1": 317, "symmetry": "A", "relative_intensity": 13, "raman_active": true, "kinetic_energy": "O 84%"}, {"frequency_cm-1": 320, "symmetry": "A", "relative_intensity": 9, "raman_active": true, "kinetic_energy": "O 89%", "motion": "stretches In–O"}, {"frequency_cm-1": 323, "symmetry": "A", "relative_intensity": 2, "raman_active": true, "kinetic_energy": "O 86%"}, {"frequency_cm-1": 326, "symmetry": "A", "relative_intensity": 24, "raman_active": true, "kinetic_energy": "O 91%", "motion": "stretches In–O"}, {"frequency_cm-1": 330, "symmetry": "A", "relative_intensity": 2, "raman_active": true, "kinetic_energy": "O 92%", "motion": "stretches In–O"}, {"frequency_cm-1": 341, "symmetry": "A", "relative_intensity": 0, "raman_active": true, "kinetic_energy": "O 93%", "motion": "stretches In–O"}, {"frequency_cm-1": 349, "symmetry": "A", "relative_intensity": 4, "raman_active": true, "kinetic_energy": "O 92%", "motion": "stretches In–O"}, {"frequency_cm-1": 353, "symmetry": "A", "relative_intensity": 13, "raman_active": true, "kinetic_energy": "O 93%", "motion": "stretches In–O and Sn–O"}, {"frequency_cm-1": 360, "symmetry": "A", "relative_intensity": 4, "raman_active": true, "kinetic_energy": "O 89%", "motion": "stretches In–O"}, {"frequency_cm-1": 366, "symmetry": "A", "relative_intensity": 29, "raman_active": true, "kinetic_energy": "O 90%", "motion": "stretches In–O"}, {"frequency_cm-1": 368, "symmetry": "A", "relative_intensity": 21, "raman_active": true, "kinetic_energy": "O 89%"}, {"frequency_cm-1": 383, "symmetry": "A", "relative_intensity": 3, "raman_active": true, "kinetic_energy": "O 96%", "motion": "stretches In–O"}, {"frequency_cm-1": 395, "symmetry": "A", "relative_intensity": 2, "raman_active": true, "kinetic_energy": "O 96%", "motion": "stretches In–O"}, {"frequency_cm-1": 402, "symmetry": "A", "relative_intensity": 53, "raman_active": true, "kinetic_energy": "O 93%", "motion": "stretches In–O"}, {"frequency_cm-1": 406, "symmetry": "A", "relative_intensity": 71, "raman_active": true, "kinetic_energy": "O 93%", "motion": "stretches In–O"}, {"frequency_cm-1": 410, "symmetry": "A", "relative_intensity": 18, "raman_active": true, "kinetic_energy": "O 96%", "motion": "stretches In–O"}, {"frequency_cm-1": 417, "symmetry": "A", "relative_intensity": 69, "raman_active": true, "kinetic_energy": "O 92%", "motion": "stretches In–O and Sn–O"}, {"frequency_cm-1": 418, "symmetry": "A", "relative_intensity": 100, "raman_active": true, "kinetic_energy": "O 92%", "motion": "stretches In–O"}, {"frequency_cm-1": 424, "symmetry": "A", "relative_intensity": 15, "raman_active": true, "kinetic_energy": "O 94%", "motion": "stretches In–O and Sn–O"}, {"frequency_cm-1": 428, "symmetry": "A", "relative_intensity": 5, "raman_active": true, "kinetic_energy": "O 93%", "motion": "stretches In–O"}, {"frequency_cm-1": 430, "symmetry": "A", "relative_intensity": 11, "raman_active": true, "kinetic_energy": "O 94%", "motion": "stretches In–O"}, {"frequency_cm-1": 446, "symmetry": "A", "relative_intensity": 0, "raman_active": true, "kinetic_energy": "O 96%", "motion": "stretches In–O"}, {"frequency_cm-1": 458, "symmetry": "A", "relative_intensity": 0, "raman_active": true, "kinetic_energy": "O 97%", "motion": "stretches In–O"}, {"frequency_cm-1": 462, "symmetry": "A", "relative_intensity": 7, "raman_active": true, "kinetic_energy": "O 95%", "motion": "stretches In–O"}, {"frequency_cm-1": 467, "symmetry": "A", "relative_intensity": 14, "raman_active": true, "kinetic_energy": "O 94%", "motion": "stretches In–O"}, {"frequency_cm-1": 474, "symmetry": "A", "relative_intensity": 16, "raman_active": true, "kinetic_energy": "O 95%", "motion": "stretches In–O"}, {"frequency_cm-1": 480, "symmetry": "A", "relative_intensity": 34, "raman_active": true, "kinetic_energy": "O 95%", "motion": "stretches In–O"}, {"frequency_cm-1": 488, "symmetry": "A", "relative_intensity": 37, "raman_active": true, "kinetic_energy": "O 94%", "motion": "stretches In–O"}, {"frequency_cm-1": 489, "symmetry": "A", "relative_intensity": 12, "raman_active": true, "kinetic_energy": "O 97%", "motion": "stretches In–O"}, {"frequency_cm-1": 498, "symmetry": "A", "relative_intensity": 28, "raman_active": true, "kinetic_energy": "O 95%", "motion": "stretches In–O"}, {"frequency_cm-1": 506, "symmetry": "A", "relative_intensity": 8, "raman_active": true, "kinetic_energy": "O 96%", "motion": "stretches In–O and Sn–O"}, {"frequency_cm-1": 515, "symmetry": "A", "relative_intensity": 0, "raman_active": true, "kinetic_energy": "O 98%", "motion": "stretches In–O"}, {"frequency_cm-1": 519, "symmetry": "A", "relative_intensity": 1, "raman_active": true, "kinetic_energy": "O 96%", "motion": "stretches In–O"}, {"frequency_cm-1": 529, "symmetry": "A", "relative_intensity": 6, "raman_active": true, "kinetic_energy": "O 96%", "motion": "stretches In–O and Sn–O"}, {"frequency_cm-1": 531, "symmetry": "A", "relative_intensity": 6, "raman_active": true, "kinetic_energy": "O 96%", "motion": "stretches In–O and Sn–O"}, {"frequency_cm-1": 539, "symmetry": "A", "relative_intensity": 1, "raman_active": true, "kinetic_energy": "O 97%", "motion": "stretches In–O and Sn–O"}, {"frequency_cm-1": 550, "symmetry": "A", "relative_intensity": 3, "raman_active": true, "kinetic_energy": "O 97%", "motion": "stretches Sn–O and In–O"}, {"frequency_cm-1": 555, "symmetry": "A", "relative_intensity": 3, "raman_active": true, "kinetic_energy": "O 99%", "motion": "stretches In–O and Sn–O"}, {"frequency_cm-1": 565, "symmetry": "A", "relative_intensity": 7, "raman_active": true, "kinetic_energy": "O 98%", "motion": "stretches In–O and Sn–O"}, {"frequency_cm-1": 571, "symmetry": "A", "relative_intensity": 4, "raman_active": true, "kinetic_energy": "O 98%", "motion": "stretches Sn–O and In–O"}, {"frequency_cm-1": 579, "symmetry": "A", "relative_intensity": 8, "raman_active": true, "kinetic_energy": "O 98%", "motion": "stretches In–O and Sn–O"}, {"frequency_cm-1": 582, "symmetry": "A", "relative_intensity": 6, "raman_active": true, "kinetic_energy": "O 98%", "motion": "stretches In–O and Sn–O"}, {"frequency_cm-1": 587, "symmetry": "A", "relative_intensity": 1, "raman_active": true, "kinetic_energy": "O 97%", "motion": "stretches Sn–O and In–O"}, {"frequency_cm-1": 596, "symmetry": "A", "relative_intensity": 0, "raman_active": true, "kinetic_energy": "O 96%", "motion": "stretches In–O and Sn–O"}, {"frequency_cm-1": 599, "symmetry": "A", "relative_intensity": 5, "raman_active": true, "kinetic_energy": "O 98%", "motion": "stretches Sn–O and In–O"}, {"frequency_cm-1": 602, "symmetry": "A", "relative_intensity": 3, "raman_active": true, "kinetic_energy": "O 96%", "motion": "stretches In–O and Sn–O"}, {"frequency_cm-1": 611, "symmetry": "A", "relative_intensity": 10, "raman_active": true, "kinetic_energy": "O 96%", "motion": "stretches Sn–O and In–O"}, {"frequency_cm-1": 616, "symmetry": "A", "relative_intensity": 7, "raman_active": true, "kinetic_energy": "O 97%", "motion": "stretches Sn–O"}, {"frequency_cm-1": 624, "symmetry": "A", "relative_intensity": 5, "raman_active": true, "kinetic_energy": "O 97%", "motion": "stretches Sn–O"}, {"frequency_cm-1": 631, "symmetry": "A", "relative_intensity": 3, "raman_active": true, "kinetic_energy": "O 95%", "motion": "stretches Sn–O"}, {"frequency_cm-1": 638, "symmetry": "A", "relative_intensity": 17, "raman_active": true, "kinetic_energy": "O 96%", "motion": "stretches Sn–O and In–O"}, {"frequency_cm-1": 648, "symmetry": "A", "relative_intensity": 0, "raman_active": true, "kinetic_energy": "O 98%", "motion": "stretches In–O and Sn–O"}, {"frequency_cm-1": 657, "symmetry": "A", "relative_intensity": 19, "raman_active": true, "kinetic_energy": "O 97%", "motion": "stretches Sn–O and In–O"}, {"frequency_cm-1": 663, "symmetry": "A", "relative_intensity": 3, "raman_active": true, "kinetic_energy": "O 97%", "motion": "stretches Sn–O and In–O"}, {"frequency_cm-1": 669, "symmetry": "A", "relative_intensity": 3, "raman_active": true, "kinetic_energy": "O 96%", "motion": "stretches Sn–O"}, {"frequency_cm-1": 676, "symmetry": "A", "relative_intensity": 1, "raman_active": true, "kinetic_energy": "O 98%", "motion": "stretches Sn–O"}, {"frequency_cm-1": 692, "symmetry": "A", "relative_intensity": 0, "raman_active": true, "kinetic_energy": "O 96%", "motion": "stretches Sn–O"}, {"frequency_cm-1": 705, "symmetry": "A", "relative_intensity": 0, "raman_active": true, "kinetic_energy": "O 98%", "motion": "stretches Sn–O"}, {"frequency_cm-1": 714, "symmetry": "A", "relative_intensity": 0, "raman_active": true, "kinetic_energy": "O 98%", "motion": "stretches Sn–O"}]}, "structure": {"cell": {"a": 6.214, "b": 6.28, "c": 12.418, "alpha": 99.69, "beta": 99.26, "gamma": 99.4}, "sites": [["In", "1a", 0, 0, 0], ["In", "1a", 0.0014, 0.0001, 0.5053], ["In", "1a", 0.0874, 0.2599, 0.2806], ["In", "1a", 0.2528, 0.5538, 0.0445], ["In", "1a", 0.5366, 0.1795, 0.6495], ["In", "1a", 0.7051, 0.4706, 0.9129], ["In", "1a", 0.7098, 0.4728, 0.4164], ["In", "1a", 0.79, 0.7312, 0.6952], ["Sn", "1a", 0.0821, 0.2639, 0.7804], ["Sn", "1a", 0.2546, 0.5438, 0.5466], ["Sn", "1a", 0.3961, 0.8681, 0.8461], ["Sn", "1a", 0.3989, 0.8659, 0.3477], ["Sn", "1a", 0.5314, 0.1893, 0.147], ["Sn", "1a", 0.7909, 0.7311, 0.1917], ["O", "1a", 0.0806, 0.9118, 0.2917], ["O", "1a", 0.0861, 0.9382, 0.8072], ["O", "1a", 0.2168, 0.2991, 0.6443], ["O", "1a", 0.2191, 0.2773, 0.1373], ["O", "1a", 0.2939, 0.5526, 0.8727], ["O", "1a", 0.2999, 0.5591, 0.3832], ["O", "1a", 0.3417, 0.9788, 0.5006], ["O", "1a", 0.3511, 0.9564, 0.01], ["O", "1a", 0.4379, 0.7722, 0.684], ["O", "1a", 0.4612, 0.7522, 0.1928], ["O", "1a", 0.4808, 0.1815, 0.8179], ["O", "1a", 0.4924, 0.1754, 0.3099], ["O", "1a", 0.5633, 0.452, 0.5561], ["O", "1a", 0.5738, 0.4406, 0.0571], ["O", "1a", 0.7076, 0.8056, 0.8861], ["O", "1a", 0.7156, 0.8106, 0.3901], ["O", "1a", 0.7977, 0.0399, 0.1412], ["O", "1a", 0.808, 0.4504, 0.2523], ["O", "1a", 0.8265, 0.0466, 0.6458], ["O", "1a", 0.8275, 0.4453, 0.7567], ["O", "1a", 0.9671, 0.6919, 0.0608], ["O", "1a", 0.9795, 0.2852, 0.9337], ["O", "1a", 0.9858, 0.6834, 0.5573], ["O", "1a", 0.9874, 0.2875, 0.4392]], "relaxed_in": "r²SCAN", "starting_structure": "a calculated one from the Materials Project"}, "ground_state": {"method": "r²SCAN", "program": "dft", "energy_above_hull_meV_per_atom": 39, "magnetic_order": "none"}, "notes_on_the_results": {"notes": ["The Born charges, as means over directions and each element's atoms, are 3.42 for In, 4.20 for Sn and −2.19 for O. A line's dipole needn't follow from the mean Born charges, since their principal values run from −2.80 to −1.68 for O."]}, "run_times": {"this_property": ["r²SCAN DFPT Γ-point phonons, permittivity and Born charges with their ground state (38 atoms, 40 k-points, further k-points of its own for the field's response): 16 min on 16 vCPUs (AMD EPYC)."]}}